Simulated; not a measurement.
{"formula": "Ca2TiVO6", "space_group": "P2_1/c", "property": "a calculation that gave no result", "of": {"calculation": "magnetocrystalline anisotropy", "settings": {"functional": "r2SCAN", "self-consistent": false}}, "method": {"name": "magnetocrystalline anisotropy, for the crystal as relaxed in r²SCAN+U (U = 1.4 eV on Ti and 1 eV on V)", "program": "dft"}, "notes": ["The remaining notes are on the crystal's structure and ground state.", "r²SCAN+U can choose the wrong magnetic order, or give one to a crystal that really has none.", "A U can give moments to a compound with one d electron that really has none, as it does the metal SrVO₃, and VO₂, whose ions really pair."], "structure": {"cell": {"a": 5.338, "b": 5.386, "c": 9.305, "beta": 124.91}, "sites": [["Ca", "4e", 0.2422, 0.0391, 0.749], ["Ti", "2a", 0, 0, 0], ["V", "2d", 0.5, 0, 0.5], ["O", "4e", 0.1687, 0.2113, 0.461], ["O", "4e", 0.2622, 0.7181, 0.4633], ["O", "4e", 0.3209, 0.0178, 0.2488]], "relaxed_in": "r²SCAN+U (U = 1.4 eV on Ti and 1 eV on V)", "starting_structure": "a calculated one from the Alexandria database"}, "ground_state": {"method": "r²SCAN+U", "program": "dft", "energy_above_hull_meV_per_atom": 7, "magnetic_order": "ferromagnetic"}, "notes_on_the_results": {"notes": ["The anisotropy is not settled, since r²SCAN loses the gap that the crystal has in its ground state; and since the spins' response to spin–orbit coupling could not be solved in second variation. The finest k-mesh has 192 points, with a smearing of 0.1 eV."]}, "run_times": {"this_calculation": ["r²SCAN single point with force-theorem magnetic anisotropy, stopped by an error (20 atoms, 64 k-points, spin-polarised): 34 s on 16 vCPUs (AMD EPYC).", "r²SCAN single point, 2 runs (20 atoms, spin-polarised): 20 s (64 k-points) and 40 s (192 k-points) on 16 vCPUs (AMD EPYC).", "pymatgen, Ewald sums of magnetic dipoles: 2 s on 4 vCPUs (AMD EPYC).", "Together these used 25 vCPU-minutes."]}}